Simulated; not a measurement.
{"formula": "NiTiS2", "space_group": "Pnma", "property": "electric field gradients and quadrupole couplings", "method": {"name": "r²SCAN", "program": "our DFT code", "known_error": "In our tests on 74 crystals, 83 quadrupole couplings of various elements lay typically 10% from the measured ones, and within 25% four times in five, though small ones can be far off."}, "notes": ["The gradients are for atoms at rest. Vzz is the tensor's principal value of largest size. A coupling is the size of eQVzz/h, for the isotope's tabulated quadrupole moment Q (Stone, IAEA, INDC(NDS)-0833, 2021). A site's number counts its element's sites in the structure's order.", "The gradient at Ni is less sure than the known error says. In our repeats of gradients over 0.3 × 10²¹ V/m² that passed our other checks, our DFT code's and VASP's sizes differed by over a quarter at 17 of 48 sites of Ni and 12 of 44 of Ir, against 4% of all others."], "caution": "Some of these results are doubtful; see the notes after them.", "structure": {"cell": {"a": 12.103, "b": 3.533, "c": 5.719}, "sites": [["Ni", "4c", 0.0437, 0.25, 0.144], ["Ti", "4c", 0.3796, 0.25, 0.9768], ["S", "4c", 0.0521, 0.25, 0.7477], ["S", "4c", 0.2137, 0.25, 0.2655]], "relaxed_in": "r²SCAN", "starting_structure": "a guess, made by putting other elements into another crystal's structure, and relaxing or resizing it with learned potentials"}, "values": {"sites": {"Ni": {"Vzz_1e21_V_per_m2": -2.09, "asymmetry": 0.36, "isotope": "61Ni", "quadrupole_coupling_size_MHz": 8.18, "highest_NQR_line_MHz": 4.18}, "Ti": {"Vzz_1e21_V_per_m2": -1.08, "asymmetry": 0.74, "Vzz_axis": "along a", "isotope": "49Ti", "quadrupole_coupling_size_MHz": 6.48, "highest_NQR_line_MHz": 1.31}, "S1": {"Vzz_1e21_V_per_m2": -3.51, "asymmetry": 0.21, "isotope": "33S", "quadrupole_coupling_size_MHz": 5.89, "highest_NQR_line_MHz": 2.96}, "S2": {"Vzz_1e21_V_per_m2": 3.36, "asymmetry": 0.36, "isotope": "33S", "quadrupole_coupling_size_MHz": 5.64, "highest_NQR_line_MHz": 2.88}}}, "ground_state": {"method": "r²SCAN", "program": "our DFT code", "energy_above_hull_meV_per_atom": 0, "magnetic_order": "none"}, "notes_on_the_results": {"notes": ["At Ni, S1 and S2, a coarser mesh of k-points may change the gradient by up to a quarter, or by 0.04 × 10²¹ V/m² where it is small.", "The remaining notes are on the crystal's structure and ground state.", "The ground state's bands, in r²SCAN, touch or overlap only slightly, and that functional can close a real gap."]}, "run_times": {"this_property": ["Our DFT code, r²SCAN single point with electric field gradients, 2 runs (16 atoms): 16 s (360 k-points) and 25 s (792 k-points) on 16 vCPUs (AMD EPYC)."]}}